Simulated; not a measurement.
{"subject": "A step of wet etching: the Si–N bond of Si(NH₂)₃–NHSi(NH₂)₃, attacked in water by H₃O⁺ (hydrolysis), with 3 further water molecules", "context": "The cluster is a free molecule that stands for one site of silicon nitride, with no lattice to hold it. The etchant is met in acid baths. Clusters and etchants are crossed systematically, so this needn't be a workable etch, and one step's rate isn't a film's etch rate.", "cluster_smiles": "N[Si](N)(N)[NH:2][Si:1](N)(N)N", "etchant_smiles": "[OH3+:3]", "numbered_atoms": "1 is the centre, 2 leaves it, and 3 or an atom like it attacks. Protons on N, O, S and halogens are free to move, so the names are of the starting forms.", "total_charge": 1, "method": {"search": "A learned potential (OrbMol-v2), with a correction for the solvent that we fitted to DFT, searched at random for the complexes, intermediates and saddles, with protons passing directly or by way of the other molecules. It kept only paths on which the named etchant breaks the named bond, though a water may bind the centre too, and which leave the cluster's other bonds whole. So an attack by another of the molecules, on another bond or on a capping group may be faster. Most of that search ran on a quicker network that we taught to copy the potential, which then refined the lowest. All structures are closed shells, so no path by way of radicals, or of the solid's own electrons and holes, was searched.", "structures_and_vibrations": "B3LYP-D4 in PySCF, in a C-PCM continuum of water with SMD's radii (but at least 2 Å for metals), then converged the lowest candidates, followed each saddle downhill to both its ends by relaxations in short steps, and gave the vibrations, by differences of its forces. Its basis is def2-SVP on H to F, and def2-TZVP on heavier atoms without the main groups' f functions, with diffuse functions on N, chalcogens and halogens. Every structure, vibration and energy here is from DFT or beyond. ", "energies": "Final energies are single points by PySCF, in the def2-TZVPD basis with density fitting, in SMD's continuum of water at 25 °C, with SMD18's radii for Br and I and at least 2 Å for each metal. Elements past Kr have def2's scalar-relativistic core potentials, and there is no other relativity, no spin–orbit coupling and no counterpoise correction. The second continuum is C-PCM, with 1.2 times the van der Waals radii (1.32 Å for H, and at least 2.4 Å for metals) and no surface tensions. The values in a vacuum are on the same structures. There most ions with two or more negative charges don't bind their last electrons, which only the basis holds in. CCSD(T) is a composite estimate of its basis limit in a vacuum, with ωB97M-V's solvation energy added: Hartree–Fock in quadruple zeta, MP2's correlation extrapolated from triple and quadruple zeta (both by PySCF), and Psi4's DLPNO-CCSD(T) less its local MP2 in triple zeta, with its normal cut-offs, but for a tight one on pairs and looser ones on triples. The bases are jun-cc-pV(n+d)Z for H, B to F and Al to Cl, cc-pwCVnZ for the d block, and aug-cc-pwCVnZ less its highest diffuse shell for the heavier p block, with core potentials from Cu on. The d block's outer cores and the heavier p block's d shells are correlated, and other cores are frozen. On 14 small reactions of ours, the local approximation was 0.014 eV (0.6% of their mean size) from canonical CCSD(T) on average, and at most 0.04 eV (3%), and bound every complex a little too weakly.", "charges_and_bond_orders": "Charges, Wiberg's bond orders (both in intrinsic atomic orbitals) and frontier levels are ωB97M-V's in SMD. Atoms are numbered by their lines in that point's own structure, and angles are in degrees.", "free_energies": "A free energy adds to each method's energy the zero-point and thermal terms of a rigid rotor and harmonic oscillator, with Grimme's free-rotor entropy for soft modes, at 1 mol/L. Each state is the lowest arrangement that was found for it, with no symmetry number or entropy of conformers, so values are for one bond. Changes of conformer and of hydrogen bonds, the moves of protons away from an intermediate's centre or within the reactants' and products' complexes, and a metal's uptake of water are all taken to be fast.", "barriers_and_rates": "The barrier is the largest rise in free energy along the path, from the separate reactants, their complex, or any intermediate that is reached before that rise's top. B3LYP-D4, with estimated thermal terms, judges which minima off the path are so reached. But where such a minimum seemed deep enough to raise the barrier, and its way in lay within about 30 kJ/mol of that top, ωB97M-V at 25 °C settles it for all methods. Every method's barrier is along the path that is lowest by ωB97M-V, which needn't be its own lowest. Rates are Eyring's, with no tunnelling or recrossing. The continuum is that of pure water at 25 °C at every temperature, which is a rough stand-in for a hot or concentrated bath, and its own entropy is counted in the energy. Bringing molecules together costs a gas's entropy here, so a barrier from the separate reactants probably grows too fast with temperature, by roughly 15 kJ/mol in 100 K, and these rates give no reliable activation energy."}, "known_errors": "These calculations missed their check against measurements, in every method. On 31 measured rates of molecules in water, ωB97M-V's barriers are 13 kJ/mol (17%) off on average, which is over a hundredfold in rate. It orders 49 of 53 clearly different pairs of molecules' rates rightly, but its differences are about as far off as the measured ones are large. Against 19 etch rates of Si, Ge and their compounds, each taken as one site's barrier, it's 27 kJ/mol (30%) off, and orders only 16 of 21 clear pairs rightly, so it doesn't predict selectivities. Its 22 activation energies are 30 kJ/mol (51%) too low on average. No molecule tested an oxidation, fluoride's attack on Si, or any bond of Si or Ge but Si–O, and nothing tested HfO₂, ZrO₂, a low-k film or any III–V compound but AlN. For Si–N bonds, ωB97M-V's barriers are 38 kJ/mol (40%) too low on average against six etch rates of silicon nitride, and they wrongly make it faster than silica in dilute HF. Water's own path also runs in such a bath, so a barrier above water's doesn't mean that this etchant slows the step. In our own tests, three new searches in place of the one, with an earlier and less thorough way of following them up, moved 102 barriers by 4 kJ/mol (6%) on average, 13 of them by over 10, and by at most 26. Converging and vibrating the structures again in a triple-zeta basis on every atom moved 21 smaller cases' barriers by 1.2 kJ/mol (1.4%) on average, and by at most 4. The forces leave out the grid's response. Adding it, on a finer grid, moved 34 structures' free energies by 0.3 kJ/mol on average (0.4% of a typical barrier), and by at most 3.", "separate_reactants": {"about": "The zero of every level is the cluster alone at 1 mol/L, and the etchant together with its waters at 1 mol/L, each in the continuum.", "cluster": {"centre": "Si6", "centre's_charge": 1.73, "centre's_neighbours": [{"atoms": "Si6–N5", "group": "NH(Si), which leaves", "length_ang": 1.728, "bond_order": 0.76, "charge": -1.21, "hydrogen_bonds_accepted": 0}, {"atoms": "Si6–N7", "group": "NH₂", "length_ang": 1.723, "bond_order": 0.8, "charge": -1.06, "hydrogen_bonds_accepted": 0, "angle_from_the_leaving_atom": 121}, {"atoms": "Si6–N8", "group": "NH₂", "length_ang": 1.724, "bond_order": 0.79, "charge": -1.06, "hydrogen_bonds_accepted": 0, "angle_from_the_leaving_atom": 105}, {"atoms": "Si6–N9", "group": "NH₂", "length_ang": 1.728, "bond_order": 0.8, "charge": -1.06, "hydrogen_bonds_accepted": 0, "angle_from_the_leaving_atom": 104}], "highest_filled_eV": -8.994, "lowest_empty_eV": 0.73}, "etchant_with_its_waters": {"molecules": "H₃O⁺ + 3 H₂O", "highest_filled_eV": -12.24, "imaginary_modes_counted_as_real_per_cm": ["30i"]}}, "mechanism": "associative: the centre takes a new group, and the bond breaks afterwards", "lowest_path_found": [{"point": "the reactants' complex", "molecules": "Si₂H₁₄N₇⁺ + 4 H₂O", "free_energy_at_25_C_kJ_per_mol": {"ωB97M-V": -40.3, "PBE0-D3(BJ)": -54.1, "r²SCAN-D4": -49.1, "LC-ωPBE-D3(BJ)": -47.3, "ωB97M-V in C-PCM": -41.2}, "energy_without_thermal_terms_by_ωB97M-V_kJ_per_mol": -120.3, "centre": "Si6", "centre's_charge": 1.75, "centre's_neighbours": [{"atoms": "Si6–N5", "group": "NH(Si), which leaves", "length_ang": 1.726, "bond_order": 0.76, "charge": -1.2, "hydrogen_bonds_accepted": 0}, {"atoms": "Si6–N7", "group": "NH₂", "length_ang": 1.729, "bond_order": 0.78, "charge": -1.03, "hydrogen_bonds_accepted": 1, "angle_from_the_leaving_atom": 116}, {"atoms": "Si6–N8", "group": "NH₂", "length_ang": 1.732, "bond_order": 0.78, "charge": -1.01, "hydrogen_bonds_accepted": 1, "angle_from_the_leaving_atom": 105}, {"atoms": "Si6–N9", "group": "NH₂", "length_ang": 1.731, "bond_order": 0.79, "charge": -1.01, "hydrogen_bonds_accepted": 1, "angle_from_the_leaving_atom": 104}]}, {"point": "saddle 1", "what": "Between the two ends of its descents, Si6–O13 forms.", "unstable_mode_per_cm": "130i", "that_mode_mostly_changes": ["Si6–O13"], "free_energy_at_25_C_kJ_per_mol": {"ωB97M-V": -10.4, "PBE0-D3(BJ)": -16.3, "r²SCAN-D4": -15.5, "LC-ωPBE-D3(BJ)": -13.9, "ωB97M-V in C-PCM": -6.4}, "energy_without_thermal_terms_by_ωB97M-V_kJ_per_mol": -102.3, "centre": "Si6", "centre's_charge": 1.74, "centre's_neighbours": [{"atoms": "Si6–N5", "group": "NH(Si), which leaves", "length_ang": 1.704, "bond_order": 0.8, "charge": -1.2, "hydrogen_bonds_accepted": 0}, {"atoms": "Si6–N7", "group": "NH₂", "length_ang": 1.718, "bond_order": 0.82, "charge": -1.01, "hydrogen_bonds_accepted": 1, "angle_from_the_leaving_atom": 115}, {"atoms": "Si6–N8", "group": "NH₃", "length_ang": 1.915, "bond_order": 0.49, "charge": -0.77, "hydrogen_bonds_accepted": 0, "angle_from_the_leaving_atom": 99}, {"atoms": "Si6–N9", "group": "NH₂", "length_ang": 1.726, "bond_order": 0.82, "charge": -1.0, "hydrogen_bonds_accepted": 1, "angle_from_the_leaving_atom": 114}, {"atoms": "Si6–O13", "group": "OH₂", "length_ang": 2.331, "bond_order": 0.2, "charge": -0.74, "hydrogen_bonds_accepted": 0, "angle_from_the_leaving_atom": 86}]}, {"point": "intermediate 1", "what": "an adduct", "molecules": "Si₂H₁₆N₇O⁺ + 3 H₂O", "free_energy_at_25_C_kJ_per_mol": {"ωB97M-V": -29.8, "PBE0-D3(BJ)": -42.9, "r²SCAN-D4": -44.1, "LC-ωPBE-D3(BJ)": -37.8, "ωB97M-V in C-PCM": -33.6}, "energy_without_thermal_terms_by_ωB97M-V_kJ_per_mol": -123.2, "centre": "Si6", "centre's_charge": 1.71, "centre's_neighbours": [{"atoms": "Si6–N5", "group": "NH(Si), which leaves", "length_ang": 1.746, "bond_order": 0.74, "charge": -1.19, "hydrogen_bonds_accepted": 0}, {"atoms": "Si6–N7", "group": "NH₂", "length_ang": 1.718, "bond_order": 0.83, "charge": -1.04, "hydrogen_bonds_accepted": 0, "angle_from_the_leaving_atom": 121}, {"atoms": "Si6–N8", "group": "NH₃", "length_ang": 1.995, "bond_order": 0.43, "charge": -0.76, "hydrogen_bonds_accepted": 0, "angle_from_the_leaving_atom": 90}, {"atoms": "Si6–N9", "group": "NH₂", "length_ang": 1.753, "bond_order": 0.74, "charge": -1.0, "hydrogen_bonds_accepted": 1, "angle_from_the_leaving_atom": 116}, {"atoms": "Si6–O13", "group": "OH₂", "length_ang": 1.89, "bond_order": 0.42, "charge": -0.72, "hydrogen_bonds_accepted": 0, "angle_from_the_leaving_atom": 93}]}, {"point": "saddle 2", "what": "Between the two ends of its descents, H34 moves from O13 to N3.", "unstable_mode_per_cm": "752i", "that_mode_mostly_changes": ["N3–H34", "O13–H34"], "free_energy_at_25_C_kJ_per_mol": {"ωB97M-V": -31.7, "PBE0-D3(BJ)": -49.2, "r²SCAN-D4": -51.7, "LC-ωPBE-D3(BJ)": -41.9, "ωB97M-V in C-PCM": -36.9}, "energy_without_thermal_terms_by_ωB97M-V_kJ_per_mol": -116.5, "note": "By ωB97M-V, with the thermal terms, it lies under a neighbouring minimum, and so is no barrier from that side.", "centre": "Si6", "centre's_charge": 1.72, "centre's_neighbours": [{"atoms": "Si6–N5", "group": "NH(Si), which leaves", "length_ang": 1.759, "bond_order": 0.72, "charge": -1.19, "hydrogen_bonds_accepted": 0}, {"atoms": "Si6–N7", "group": "NH₂", "length_ang": 1.723, "bond_order": 0.81, "charge": -1.04, "hydrogen_bonds_accepted": 0, "angle_from_the_leaving_atom": 120}, {"atoms": "Si6–N8", "group": "NH₃", "length_ang": 2.034, "bond_order": 0.4, "charge": -0.77, "hydrogen_bonds_accepted": 0, "angle_from_the_leaving_atom": 88}, {"atoms": "Si6–N9", "group": "NH₂", "length_ang": 1.758, "bond_order": 0.73, "charge": -1.0, "hydrogen_bonds_accepted": 1, "angle_from_the_leaving_atom": 117}, {"atoms": "Si6–O13", "group": "OH₂", "length_ang": 1.818, "bond_order": 0.49, "charge": -0.79, "hydrogen_bonds_accepted": 0, "angle_from_the_leaving_atom": 94}], "other_changing_bonds": [{"atoms": "N3–H34", "length_ang": 1.341, "bond_order": 0.38}, {"atoms": "O13–H34", "length_ang": 1.166, "bond_order": 0.46}]}, {"point": "intermediate 2", "what": "an adduct", "molecules": "Si₂H₁₆N₇O⁺ + 3 H₂O", "free_energy_at_25_C_kJ_per_mol": {"ωB97M-V": -53.9, "PBE0-D3(BJ)": -64.8, "r²SCAN-D4": -65.6, "LC-ωPBE-D3(BJ)": -60.9, "ωB97M-V in C-PCM": -55.9}, "energy_without_thermal_terms_by_ωB97M-V_kJ_per_mol": -152.2, "centre": "Si6", "centre's_charge": 1.73, "centre's_neighbours": [{"atoms": "Si6–N5", "group": "NH(Si), which leaves", "length_ang": 1.765, "bond_order": 0.7, "charge": -1.18, "hydrogen_bonds_accepted": 0}, {"atoms": "Si6–N7", "group": "NH₂", "length_ang": 1.759, "bond_order": 0.74, "charge": -1.0, "hydrogen_bonds_accepted": 1, "angle_from_the_leaving_atom": 117}, {"atoms": "Si6–N8", "group": "NH₃", "length_ang": 2.107, "bond_order": 0.36, "charge": -0.77, "hydrogen_bonds_accepted": 0, "angle_from_the_leaving_atom": 85}, {"atoms": "Si6–N9", "group": "NH₂", "length_ang": 1.757, "bond_order": 0.74, "charge": -1.0, "hydrogen_bonds_accepted": 1, "angle_from_the_leaving_atom": 117}, {"atoms": "Si6–O13", "group": "OH", "length_ang": 1.732, "bond_order": 0.6, "charge": -0.94, "hydrogen_bonds_accepted": 1, "angle_from_the_leaving_atom": 96}]}, {"point": "saddle 3", "what": "Between the two ends of its descents, H18 moves from N4 to N9.", "unstable_mode_per_cm": "919i", "that_mode_mostly_changes": ["N9–H18", "N4–H18"], "free_energy_at_25_C_kJ_per_mol": {"ωB97M-V": -44.7, "PBE0-D3(BJ)": -61.4, "r²SCAN-D4": -62.3, "LC-ωPBE-D3(BJ)": -56.8, "ωB97M-V in C-PCM": -43.3}, "energy_without_thermal_terms_by_ωB97M-V_kJ_per_mol": -124.2, "centre": "Si6", "centre's_charge": 1.73, "centre's_neighbours": [{"atoms": "Si6–N5", "group": "NH(Si), which leaves", "length_ang": 1.751, "bond_order": 0.74, "charge": -1.19, "hydrogen_bonds_accepted": 0}, {"atoms": "Si6–N7", "group": "NH₃", "length_ang": 2.048, "bond_order": 0.39, "charge": -0.76, "hydrogen_bonds_accepted": 0, "angle_from_the_leaving_atom": 87}, {"atoms": "Si6–N8", "group": "NH₂", "length_ang": 1.743, "bond_order": 0.78, "charge": -1.01, "hydrogen_bonds_accepted": 1, "angle_from_the_leaving_atom": 119}, {"atoms": "Si6–N9", "group": "NH₂", "length_ang": 1.857, "bond_order": 0.59, "charge": -0.93, "hydrogen_bonds_accepted": 1, "angle_from_the_leaving_atom": 95}, {"atoms": "Si6–O11", "group": "OH", "length_ang": 1.7, "bond_order": 0.66, "charge": -0.88, "hydrogen_bonds_accepted": 1, "angle_from_the_leaving_atom": 116}], "other_changing_bonds": [{"atoms": "N4–H18", "length_ang": 1.218, "bond_order": 0.51}, {"atoms": "N9–H18", "length_ang": 1.402, "bond_order": 0.34}]}, {"point": "intermediate 3", "what": "an adduct", "molecules": "Si₂H₁₆N₇O⁺ + 3 H₂O", "free_energy_at_25_C_kJ_per_mol": {"ωB97M-V": -85.5, "PBE0-D3(BJ)": -96.9, "r²SCAN-D4": -96.2, "LC-ωPBE-D3(BJ)": -93.7, "ωB97M-V in C-PCM": -84.6}, "energy_without_thermal_terms_by_ωB97M-V_kJ_per_mol": -187.5, "centre": "Si6", "centre's_charge": 1.74, "centre's_neighbours": [{"atoms": "Si6–N5", "group": "NH(Si), which leaves", "length_ang": 1.735, "bond_order": 0.77, "charge": -1.19, "hydrogen_bonds_accepted": 0}, {"atoms": "Si6–N7", "group": "NH₃", "length_ang": 1.962, "bond_order": 0.45, "charge": -0.77, "hydrogen_bonds_accepted": 0, "angle_from_the_leaving_atom": 90}, {"atoms": "Si6–N8", "group": "NH₂", "length_ang": 1.744, "bond_order": 0.76, "charge": -1.01, "hydrogen_bonds_accepted": 1, "angle_from_the_leaving_atom": 121}, {"atoms": "Si6–N9", "group": "NH₃", "length_ang": 1.98, "bond_order": 0.45, "charge": -0.77, "hydrogen_bonds_accepted": 0, "angle_from_the_leaving_atom": 92}, {"atoms": "Si6–O11", "group": "OH", "length_ang": 1.674, "bond_order": 0.71, "charge": -0.91, "hydrogen_bonds_accepted": 0, "angle_from_the_leaving_atom": 118}]}, {"point": "saddle 4", "what": "Between the two ends of its descents, H20 moves from O10 to O13 and H31 moves from O13 to N5.", "unstable_mode_per_cm": "782i", "that_mode_mostly_changes": ["O13–H20", "O10–H20"], "free_energy_at_25_C_kJ_per_mol": {"ωB97M-V": -28.0, "PBE0-D3(BJ)": -45.2, "r²SCAN-D4": -51.3, "LC-ωPBE-D3(BJ)": -42.2, "ωB97M-V in C-PCM": -29.1}, "energy_without_thermal_terms_by_ωB97M-V_kJ_per_mol": -108.7, "note": "By ωB97M-V, with the thermal terms, it lies under a neighbouring minimum, and so is no barrier from that side.", "centre": "Si6", "centre's_charge": 1.75, "centre's_neighbours": [{"atoms": "Si6–N5", "group": "NH₂(Si), which leaves", "length_ang": 1.843, "bond_order": 0.57, "charge": -1.0, "hydrogen_bonds_accepted": 0}, {"atoms": "Si6–N7", "group": "NH₂", "length_ang": 1.706, "bond_order": 0.85, "charge": -1.03, "hydrogen_bonds_accepted": 0, "angle_from_the_leaving_atom": 118}, {"atoms": "Si6–N8", "group": "NH₃", "length_ang": 1.976, "bond_order": 0.44, "charge": -0.76, "hydrogen_bonds_accepted": 0, "angle_from_the_leaving_atom": 89}, {"atoms": "Si6–N9", "group": "NH₃", "length_ang": 1.932, "bond_order": 0.49, "charge": -0.77, "hydrogen_bonds_accepted": 0, "angle_from_the_leaving_atom": 89}, {"atoms": "Si6–O11", "group": "OH", "length_ang": 1.643, "bond_order": 0.78, "charge": -0.93, "hydrogen_bonds_accepted": 0, "angle_from_the_leaving_atom": 113}], "other_changing_bonds": [{"atoms": "N5–H31", "length_ang": 1.106, "bond_order": 0.65}, {"atoms": "O10–H20", "length_ang": 1.175, "bond_order": 0.47}, {"atoms": "O13–H20", "length_ang": 1.249, "bond_order": 0.4}, {"atoms": "O13–H31", "length_ang": 1.536, "bond_order": 0.2}]}, {"point": "intermediate 4", "what": "an adduct", "molecules": "Si₂H₁₇N₇O²⁺ + OH⁻ + 2 H₂O", "free_energy_at_25_C_kJ_per_mol": {"ωB97M-V": -25.6, "PBE0-D3(BJ)": -40.4, "r²SCAN-D4": -45.0, "LC-ωPBE-D3(BJ)": -39.2, "ωB97M-V in C-PCM": -25.7}, "energy_without_thermal_terms_by_ωB97M-V_kJ_per_mol": -116.4, "centre": "Si6", "centre's_charge": 1.75, "centre's_neighbours": [{"atoms": "Si6–N5", "group": "NH₂(Si), which leaves", "length_ang": 1.858, "bond_order": 0.55, "charge": -0.97, "hydrogen_bonds_accepted": 0}, {"atoms": "Si6–N7", "group": "NH₂", "length_ang": 1.702, "bond_order": 0.86, "charge": -1.03, "hydrogen_bonds_accepted": 0, "angle_from_the_leaving_atom": 119}, {"atoms": "Si6–N8", "group": "NH₃", "length_ang": 1.979, "bond_order": 0.44, "charge": -0.76, "hydrogen_bonds_accepted": 0, "angle_from_the_leaving_atom": 88}, {"atoms": "Si6–N9", "group": "NH₃", "length_ang": 1.92, "bond_order": 0.5, "charge": -0.78, "hydrogen_bonds_accepted": 0, "angle_from_the_leaving_atom": 90}, {"atoms": "Si6–O11", "group": "OH", "length_ang": 1.641, "bond_order": 0.79, "charge": -0.93, "hydrogen_bonds_accepted": 0, "angle_from_the_leaving_atom": 112}]}, {"point": "saddle 5", "what": "Between the two ends of its descents, H26 moves from N9 to O10.", "unstable_mode_per_cm": "999i", "that_mode_mostly_changes": ["N9–H26", "O10–H26"], "free_energy_at_25_C_kJ_per_mol": {"ωB97M-V": -26.7, "PBE0-D3(BJ)": -41.3, "r²SCAN-D4": -46.4, "LC-ωPBE-D3(BJ)": -38.1, "ωB97M-V in C-PCM": -30.1}, "energy_without_thermal_terms_by_ωB97M-V_kJ_per_mol": -107.5, "note": "By ωB97M-V, with the thermal terms, it lies under a neighbouring minimum, and so is no barrier from that side.", "centre": "Si6", "centre's_charge": 1.74, "centre's_neighbours": [{"atoms": "Si6–N5", "group": "NH₂(Si), which leaves", "length_ang": 1.873, "bond_order": 0.53, "charge": -0.96, "hydrogen_bonds_accepted": 0}, {"atoms": "Si6–N7", "group": "NH₂", "length_ang": 1.711, "bond_order": 0.85, "charge": -1.03, "hydrogen_bonds_accepted": 0, "angle_from_the_leaving_atom": 117}, {"atoms": "Si6–N8", "group": "NH₃", "length_ang": 2.005, "bond_order": 0.42, "charge": -0.76, "hydrogen_bonds_accepted": 0, "angle_from_the_leaving_atom": 85}, {"atoms": "Si6–N9", "group": "NH₂", "length_ang": 1.858, "bond_order": 0.58, "charge": -0.89, "hydrogen_bonds_accepted": 1, "angle_from_the_leaving_atom": 91}, {"atoms": "Si6–O11", "group": "OH", "length_ang": 1.653, "bond_order": 0.77, "charge": -0.93, "hydrogen_bonds_accepted": 0, "angle_from_the_leaving_atom": 113}], "other_changing_bonds": [{"atoms": "N9–H26", "length_ang": 1.297, "bond_order": 0.44}, {"atoms": "O10–H26", "length_ang": 1.22, "bond_order": 0.43}]}, {"point": "intermediate 5", "what": "an adduct", "molecules": "Si₂H₁₆N₇O⁺ + 3 H₂O", "free_energy_at_25_C_kJ_per_mol": {"ωB97M-V": -65.6, "PBE0-D3(BJ)": -71.6, "r²SCAN-D4": -74.2, "LC-ωPBE-D3(BJ)": -72.7, "ωB97M-V in C-PCM": -67.2}, "energy_without_thermal_terms_by_ωB97M-V_kJ_per_mol": -158.7, "centre": "Si6", "centre's_charge": 1.73, "centre's_neighbours": [{"atoms": "Si6–N5", "group": "NH₂(Si), which leaves", "length_ang": 2.0, "bond_order": 0.43, "charge": -0.94, "hydrogen_bonds_accepted": 0}, {"atoms": "Si6–N7", "group": "NH₂", "length_ang": 1.713, "bond_order": 0.83, "charge": -1.04, "hydrogen_bonds_accepted": 0, "angle_from_the_leaving_atom": 90}, {"atoms": "Si6–N8", "group": "NH₃", "length_ang": 1.976, "bond_order": 0.43, "charge": -0.76, "hydrogen_bonds_accepted": 0, "angle_from_the_leaving_atom": 179}, {"atoms": "Si6–N9", "group": "NH₂", "length_ang": 1.756, "bond_order": 0.73, "charge": -1.01, "hydrogen_bonds_accepted": 1, "angle_from_the_leaving_atom": 90}, {"atoms": "Si6–O11", "group": "OH", "length_ang": 1.661, "bond_order": 0.73, "charge": -0.94, "hydrogen_bonds_accepted": 0, "angle_from_the_leaving_atom": 93}]}, {"point": "saddle 6", "what": "Between the two ends of its descents, Si6–N5 breaks.", "unstable_mode_per_cm": "63i", "that_mode_mostly_changes": ["N5–Si6"], "free_energy_at_25_C_kJ_per_mol": {"ωB97M-V": -38.2, "PBE0-D3(BJ)": -44.0, "r²SCAN-D4": -48.0, "LC-ωPBE-D3(BJ)": -37.4, "ωB97M-V in C-PCM": -44.5}, "energy_without_thermal_terms_by_ωB97M-V_kJ_per_mol": -119.6, "centre": "Si6", "centre's_charge": 1.8, "centre's_neighbours": [{"atoms": "Si6–N5", "group": "NH₂(Si), which leaves", "length_ang": 2.931, "bond_order": 0.09, "charge": -1.02, "hydrogen_bonds_accepted": 0}, {"atoms": "Si6–N7", "group": "NH₃", "length_ang": 1.859, "bond_order": 0.54, "charge": -0.79, "hydrogen_bonds_accepted": 0, "angle_from_the_leaving_atom": 174}, {"atoms": "Si6–N8", "group": "NH₂", "length_ang": 1.727, "bond_order": 0.78, "charge": -1.01, "hydrogen_bonds_accepted": 1, "angle_from_the_leaving_atom": 76}, {"atoms": "Si6–N9", "group": "NH₂", "length_ang": 1.695, "bond_order": 0.86, "charge": -1.04, "hydrogen_bonds_accepted": 0, "angle_from_the_leaving_atom": 80}, {"atoms": "Si6–O13", "group": "OH", "length_ang": 1.619, "bond_order": 0.8, "charge": -0.93, "hydrogen_bonds_accepted": 0, "angle_from_the_leaving_atom": 85}]}, {"point": "the products' complex", "molecules": "SiH₁₀N₃O₂⁺ + SiH₈N₄ + 2 H₂O", "free_energy_at_25_C_kJ_per_mol": {"ωB97M-V": -126.2, "PBE0-D3(BJ)": -135.2, "r²SCAN-D4": -141.3, "LC-ωPBE-D3(BJ)": -131.2, "ωB97M-V in C-PCM": -129.2}, "energy_without_thermal_terms_by_ωB97M-V_kJ_per_mol": -224.0, "centre": "Si6", "centre's_charge": 1.79, "centre's_neighbours": [{"atoms": "Si6–N5", "group": "NH₂(Si), which leaves", "length_ang": 4.08, "bond_order": 0, "charge": -1.03, "hydrogen_bonds_accepted": 1}, {"atoms": "Si6–N7", "group": "NH₃", "length_ang": 1.952, "bond_order": 0.45, "charge": -0.77, "hydrogen_bonds_accepted": 0}, {"atoms": "Si6–N8", "group": "NH₃", "length_ang": 1.963, "bond_order": 0.45, "charge": -0.77, "hydrogen_bonds_accepted": 0}, {"atoms": "Si6–N9", "group": "NH₂", "length_ang": 1.737, "bond_order": 0.76, "charge": -1.02, "hydrogen_bonds_accepted": 1}, {"atoms": "Si6–O11", "group": "OH", "length_ang": 1.674, "bond_order": 0.71, "charge": -0.92, "hydrogen_bonds_accepted": 0}, {"atoms": "Si6–O13", "group": "OH", "length_ang": 1.651, "bond_order": 0.75, "charge": -0.95, "hydrogen_bonds_accepted": 0}]}], "another_path": {"mechanism": "associative: the centre takes a new group, and the bond breaks afterwards", "points": ["the reactants' complex", "saddle 1", "intermediate 1", "saddle 2", "intermediate 2", "saddle 3", "intermediate 3", {"point": "saddle 7", "what": "Between the two ends of its descents, H29 moves from O12 to O10, H30 moves from O11 to O12 and H31 moves from O10 to N5.", "unstable_mode_per_cm": "933i", "that_mode_mostly_changes": ["O12–H29", "O10–H29"], "free_energy_at_25_C_kJ_per_mol": {"ωB97M-V": -19.5, "PBE0-D3(BJ)": -40.0, "r²SCAN-D4": -44.1, "LC-ωPBE-D3(BJ)": -35.6, "ωB97M-V in C-PCM": -14.5}, "energy_without_thermal_terms_by_ωB97M-V_kJ_per_mol": -104.5, "centre": "Si6", "centre's_charge": 1.75, "centre's_neighbours": [{"atoms": "Si6–N5", "group": "NH₂(Si), which leaves", "length_ang": 1.853, "bond_order": 0.55, "charge": -0.99, "hydrogen_bonds_accepted": 0}, {"atoms": "Si6–N7", "group": "NH₂", "length_ang": 1.704, "bond_order": 0.87, "charge": -1.02, "hydrogen_bonds_accepted": 0, "angle_from_the_leaving_atom": 118}, {"atoms": "Si6–N8", "group": "NH₃", "length_ang": 1.951, "bond_order": 0.47, "charge": -0.77, "hydrogen_bonds_accepted": 0, "angle_from_the_leaving_atom": 90}, {"atoms": "Si6–N9", "group": "NH₃", "length_ang": 1.965, "bond_order": 0.46, "charge": -0.76, "hydrogen_bonds_accepted": 0, "angle_from_the_leaving_atom": 88}, {"atoms": "Si6–O11", "group": "OH", "length_ang": 1.64, "bond_order": 0.79, "charge": -0.95, "hydrogen_bonds_accepted": 0, "angle_from_the_leaving_atom": 112}], "other_changing_bonds": [{"atoms": "N5–H31", "length_ang": 1.098, "bond_order": 0.67}, {"atoms": "O10–H29", "length_ang": 1.208, "bond_order": 0.44}, {"atoms": "O10–H31", "length_ang": 1.569, "bond_order": 0.18}, {"atoms": "O12–H29", "length_ang": 1.223, "bond_order": 0.43}, {"atoms": "O12–H30", "length_ang": 1.572, "bond_order": 0.18}]}, {"point": "intermediate 6", "what": "an adduct", "molecules": "Si₂H₁₆N₇O⁺ + 3 H₂O", "free_energy_at_25_C_kJ_per_mol": {"ωB97M-V": -48.1, "PBE0-D3(BJ)": -57.9, "r²SCAN-D4": -60.1, "LC-ωPBE-D3(BJ)": -59.0, "ωB97M-V in C-PCM": -40.8}, "energy_without_thermal_terms_by_ωB97M-V_kJ_per_mol": -135.7, "centre": "Si6", "centre's_charge": 1.72, "centre's_neighbours": [{"atoms": "Si6–N5", "group": "NH₂(Si), which leaves", "length_ang": 1.881, "bond_order": 0.51, "charge": -0.97, "hydrogen_bonds_accepted": 0}, {"atoms": "Si6–N7", "group": "NH₂", "length_ang": 1.715, "bond_order": 0.83, "charge": -1.03, "hydrogen_bonds_accepted": 0, "angle_from_the_leaving_atom": 115}, {"atoms": "Si6–N8", "group": "NH₃", "length_ang": 2.006, "bond_order": 0.41, "charge": -0.76, "hydrogen_bonds_accepted": 0, "angle_from_the_leaving_atom": 87}, {"atoms": "Si6–N9", "group": "NH₃", "length_ang": 1.975, "bond_order": 0.44, "charge": -0.76, "hydrogen_bonds_accepted": 0, "angle_from_the_leaving_atom": 87}, {"atoms": "Si6–O11", "group": "O", "length_ang": 1.592, "bond_order": 0.97, "charge": -1.07, "hydrogen_bonds_accepted": 2, "angle_from_the_leaving_atom": 113}], "imaginary_modes_counted_as_real_per_cm": ["16i"]}, {"point": "saddle 8", "what": "Between the two ends of its descents, H29 moves from O10 to O12 and H30 moves from O12 to O11.", "unstable_mode_per_cm": "772i", "that_mode_mostly_changes": ["O12–H29", "O10–H29"], "free_energy_at_25_C_kJ_per_mol": {"ωB97M-V": -27.1, "PBE0-D3(BJ)": -43.9, "r²SCAN-D4": -49.7, "LC-ωPBE-D3(BJ)": -41.5, "ωB97M-V in C-PCM": -26.2}, "energy_without_thermal_terms_by_ωB97M-V_kJ_per_mol": -108.3, "note": "By ωB97M-V, with the thermal terms, it lies under a neighbouring minimum, and so is no barrier from that side.", "centre": "Si6", "centre's_charge": 1.75, "centre's_neighbours": [{"atoms": "Si6–N5", "group": "NH₂(Si), which leaves", "length_ang": 1.862, "bond_order": 0.54, "charge": -0.97, "hydrogen_bonds_accepted": 0}, {"atoms": "Si6–N7", "group": "NH₂", "length_ang": 1.706, "bond_order": 0.85, "charge": -1.03, "hydrogen_bonds_accepted": 0, "angle_from_the_leaving_atom": 117}, {"atoms": "Si6–N8", "group": "NH₃", "length_ang": 1.978, "bond_order": 0.44, "charge": -0.76, "hydrogen_bonds_accepted": 0, "angle_from_the_leaving_atom": 88}, {"atoms": "Si6–N9", "group": "NH₃", "length_ang": 1.934, "bond_order": 0.48, "charge": -0.77, "hydrogen_bonds_accepted": 0, "angle_from_the_leaving_atom": 89}, {"atoms": "Si6–O11", "group": "OH", "length_ang": 1.629, "bond_order": 0.82, "charge": -0.95, "hydrogen_bonds_accepted": 0, "angle_from_the_leaving_atom": 113}], "other_changing_bonds": [{"atoms": "O10–H29", "length_ang": 1.173, "bond_order": 0.47}, {"atoms": "O11–H30", "length_ang": 1.035, "bond_order": 0.63}, {"atoms": "O12–H29", "length_ang": 1.254, "bond_order": 0.4}, {"atoms": "O12–H30", "length_ang": 1.515, "bond_order": 0.21}]}, "intermediate 4", "saddle 5", "intermediate 5", "saddle 6", "the products' complex"]}, "a_third_path": {"mechanism": "associative: the centre takes a new group, and the bond breaks afterwards", "points": ["the reactants' complex", "saddle 1", "intermediate 1", "saddle 2", "intermediate 2", "saddle 3", "intermediate 3", {"point": "saddle 9", "what": "Between the two ends of its descents, H26 moves from N9 to O10 and H31 moves from O10 to N5.", "unstable_mode_per_cm": "1031i", "that_mode_mostly_changes": ["O10–H26", "N9–H26"], "free_energy_at_25_C_kJ_per_mol": {"ωB97M-V": -13.8, "PBE0-D3(BJ)": -29.4, "r²SCAN-D4": -33.4, "LC-ωPBE-D3(BJ)": -25.6, "ωB97M-V in C-PCM": -14.0}, "energy_without_thermal_terms_by_ωB97M-V_kJ_per_mol": -98.7, "centre": "Si6", "centre's_charge": 1.74, "centre's_neighbours": [{"atoms": "Si6–N5", "group": "NH₂(Si), which leaves", "length_ang": 1.891, "bond_order": 0.51, "charge": -0.96, "hydrogen_bonds_accepted": 0}, {"atoms": "Si6–N7", "group": "NH₂", "length_ang": 1.708, "bond_order": 0.86, "charge": -1.02, "hydrogen_bonds_accepted": 0, "angle_from_the_leaving_atom": 118}, {"atoms": "Si6–N8", "group": "NH₃", "length_ang": 1.985, "bond_order": 0.44, "charge": -0.77, "hydrogen_bonds_accepted": 0, "angle_from_the_leaving_atom": 88}, {"atoms": "Si6–N9", "group": "NH₃", "length_ang": 1.86, "bond_order": 0.57, "charge": -0.88, "hydrogen_bonds_accepted": 0, "angle_from_the_leaving_atom": 88}, {"atoms": "Si6–O11", "group": "OH", "length_ang": 1.659, "bond_order": 0.75, "charge": -0.93, "hydrogen_bonds_accepted": 0, "angle_from_the_leaving_atom": 112}], "other_changing_bonds": [{"atoms": "N9–H26", "length_ang": 1.278, "bond_order": 0.46}, {"atoms": "O10–H26", "length_ang": 1.235, "bond_order": 0.41}, {"atoms": "O10–H31", "length_ang": 1.942, "bond_order": 0.06}]}, "intermediate 5", "saddle 6", "the products' complex"]}, "net_reaction": {"about": "That bond's reaction with the neutral reagent, between separate molecules in the continuum with no explicit water, each at 1 mol/L but for water, which is pure. Against eight measured equilibria, ωB97M-V's net reactions are 28 kJ/mol (109%) too favourable for the four in which HF replaces a borate's OH, and 6 (47%) off on average for the rest.", "smiles": "N[Si](N)(N)N[Si](N)(N)N + O >> N[Si](N)(N)N + N[Si](N)(N)O", "free_energy_at_25_C_kJ_per_mol": {"ωB97M-V": -43.6, "PBE0-D3(BJ)": -40.4, "r²SCAN-D4": -46.1, "LC-ωPBE-D3(BJ)": -39.2, "CCSD(T)": -43.1, "ωB97M-V in C-PCM": -48.2}, "energy_without_thermal_terms_by_ωB97M-V_kJ_per_mol": -26.8}, "other_saddles_or_held_points": {"about": "These are the structures' own B3LYP-D4 energies, with no thermal terms, above the reactants' complex. None is on the paths above.", "list": [{"between": ["the products' complex", "intermediate 6"], "is_a_saddle": true, "energy_kJ_per_mol": 23.6, "changing_bonds_ang": ["N–Si 2.72"]}, {"between": ["the products' complex", "an adduct"], "is_a_saddle": true, "energy_kJ_per_mol": 26.4, "changing_bonds_ang": ["N–Si 2.33"]}, {"between": ["intermediate 6", "an adduct"], "is_a_saddle": true, "energy_kJ_per_mol": 33.4, "changing_bonds_ang": ["N–H 1.25", "N–H 1.36"]}, {"between": ["the reactants' complex", "intermediate 2"], "is_a_saddle": true, "energy_kJ_per_mol": 54.7, "changing_bonds_ang": ["Si–O 2.37"]}]}, "starts_in_the_search": 10284, "doubts": ["Some of these results are doubtful; see the notes after them."], "series": ["Si(NH₂)₃ bound to N, in which what changes is the group that leaves", "M(NH₂)₃–NHM(NH₂)₃, in which what changes is the element M", "Si(NH₂)₃–NHSi(NH₂)₃ with each etchant"], "structures_ang": {"the separate cluster": ["N 0.665 1.575 -2.107", "Si 1.224 0.614 -0.791", "N 1.332 -0.965 -1.476", "N 2.629 1.459 -0.245", "N 0.266 0.432 0.635", "Si -1.153 -0.499 0.961", "N -1.053 -2.204 1.181", "N -2.139 -0.341 -0.444", "N -1.681 0.076 2.503", "H -0.098 1.233 -2.685", "H 0.601 2.585 -1.997", "H 1.801 -1.103 -2.368", "H 1.472 -1.768 -0.868", "H 3.324 1.746 -0.932", "H 3.092 1.156 0.610", "H 0.599 0.973 1.432", "H -0.593 -2.575 2.010", "H -0.869 -2.800 0.378", "H -3.013 -0.858 -0.514", "H -2.219 0.563 -0.904", "H -1.711 1.079 2.677", "H -2.477 -0.377 2.947"], "the reactants' complex": ["N 1.111 -2.898 -0.037", "Si 0.903 -1.440 -0.863", "N 1.102 -1.670 -2.531", "N 2.273 -0.251 -0.525", "N -0.495 -0.680 -0.234", "Si -1.233 0.869 -0.424", "N -0.574 2.150 0.531", "N -0.917 1.324 -2.065", "N -2.839 0.633 0.179", "O 0.154 -1.150 3.152", "O -2.446 -0.300 2.833", "O 1.836 1.930 -2.318", "O 1.596 0.922 1.981", "H 0.826 -3.022 0.931", "H 1.812 -3.577 -0.322", "H 1.370 -0.900 -3.140", "H 0.516 -2.339 -3.026", "H 2.255 0.564 -1.182", "H 3.200 -0.682 -0.609", "H -0.924 -1.223 0.518", "H -0.094 2.913 0.057", "H -1.131 2.520 1.301", "H -1.109 0.622 -2.780", "H -1.310 2.216 -2.370", "H -3.433 1.460 0.251", "H -3.382 -0.126 -0.234", "H 0.280 -1.250 4.107", "H -0.789 -0.869 3.048", "H 0.857 1.402 1.529", "H -2.635 0.025 1.912", "H -3.090 -1.007 2.987", "H 0.857 1.755 -2.320", "H 2.128 1.753 -3.225", "H 1.139 0.184 2.449", "H 2.184 0.146 0.440"], "saddle 1": ["N 1.145 2.660 -0.627", "Si 0.061 1.424 -1.190", "N -1.507 2.055 -0.942", "N 0.061 0.957 -2.860", "N 0.547 0.032 -0.284", "Si -0.295 -1.249 0.461", "N -1.947 -1.406 0.016", "N 0.285 -2.685 -0.665", "N 0.471 -1.864 1.881", "O -2.082 -0.968 -2.887", "O 0.895 2.164 2.213", "O 2.604 -0.040 2.539", "O -1.122 0.363 1.926", "H 0.984 3.601 -0.987", "H 2.146 2.463 -0.683", "H -1.760 2.441 -0.036", "H -2.307 1.598 -1.373", "H -0.138 1.680 -3.552", "H 0.857 0.404 -3.180", "H 1.496 0.114 0.084", "H -2.621 -0.809 0.491", "H -2.321 -2.352 -0.055", "H -0.107 -3.604 -0.422", "H 0.023 -2.502 -1.641", "H 0.774 -2.838 1.879", "H 0.053 -1.647 2.784", "H 1.306 -2.792 -0.658", "H -2.123 -1.113 -1.915", "H -1.356 -0.302 -2.980", "H 0.989 2.450 1.269", "H 1.586 1.472 2.329", "H 3.330 -0.110 1.901", "H 1.958 -0.739 2.269", "H -0.423 1.050 2.102", "H -1.463 0.095 2.793"], "intermediate 1": ["N 0.686 2.553 -0.838", "Si -0.229 1.258 -1.548", "N -1.867 1.597 -1.022", "N 0.193 1.226 -3.204", "N 0.063 -0.331 -0.961", "Si -0.702 -1.343 0.238", "N -2.291 -1.949 -0.004", "N 0.032 -2.969 -0.656", "N 0.262 -1.738 1.647", "O 0.005 1.361 2.917", "O 2.190 1.769 1.422", "O 2.888 -0.901 1.207", "O -1.451 0.139 1.141", "H 0.169 3.288 -0.354", "H 1.404 2.984 -1.419", "H -2.152 2.577 -1.010", "H -2.605 1.058 -1.480", "H -0.068 0.439 -3.794", "H 0.250 2.086 -3.744", "H 0.807 -0.790 -1.485", "H -3.117 -1.445 0.304", "H -2.519 -2.714 -0.630", "H -0.248 -3.836 -0.186", "H -0.286 -3.049 -1.627", "H 0.394 -2.729 1.847", "H 0.019 -1.276 2.523", "H 1.057 -2.976 -0.686", "H -0.364 2.219 3.178", "H 0.851 1.569 2.426", "H 1.705 1.996 0.585", "H 2.506 0.842 1.296", "H 1.950 -1.227 1.338", "H 3.115 -1.152 0.299", "H -1.755 0.831 0.450", "H -0.891 0.631 1.830"], "saddle 2": ["N 1.025 2.340 -1.033", "Si -0.170 1.221 -1.601", "N -1.645 1.787 -0.773", "N -0.205 1.200 -3.305", "N 0.016 -0.394 -1.070", "Si -0.701 -1.364 0.210", "N -2.244 -2.098 -0.013", "N 0.121 -3.009 -0.658", "N 0.314 -1.713 1.603", "O -0.239 1.252 3.055", "O 1.929 1.907 1.617", "O 2.870 -0.678 1.291", "O -1.472 0.068 1.021", "H 0.772 3.329 -1.077", "H 1.952 2.238 -1.450", "H -1.631 2.758 -0.451", "H -2.508 1.653 -1.307", "H -0.763 0.520 -3.817", "H -0.076 2.055 -3.842", "H 0.593 -0.919 -1.725", "H -3.097 -1.602 0.227", "H -2.422 -2.883 -0.632", "H -0.118 -3.869 -0.155", "H -0.196 -3.144 -1.624", "H 0.518 -2.693 1.795", "H 0.041 -1.278 2.484", "H 1.145 -2.969 -0.692", "H -0.702 2.059 3.327", "H 0.578 1.562 2.571", "H 1.564 2.087 0.710", "H 2.353 1.021 1.523", "H 1.950 -1.073 1.355", "H 3.128 -0.793 0.364", "H -1.659 0.935 0.263", "H -1.021 0.489 1.810"], "intermediate 2": ["N 1.076 2.642 -0.243", "Si 0.330 1.388 -1.154", "N -1.448 1.786 -0.883", "N 0.734 1.452 -2.797", "N 0.496 -0.202 -0.591", "Si -0.380 -1.111 0.643", "N -1.973 -1.708 0.196", "N 0.359 -2.823 -0.338", "N 0.536 -1.675 2.032", "O -2.793 -0.393 -2.123", "O 0.948 1.974 2.540", "O 2.823 -0.124 2.374", "O -1.057 0.270 1.441", "H 0.702 3.587 -0.355", "H 2.095 2.692 -0.299", "H -1.711 2.763 -1.053", "H -2.046 1.167 -1.474", "H 0.439 0.742 -3.464", "H 0.982 2.327 -3.253", "H 1.134 -0.734 -1.182", "H -2.724 -1.390 0.806", "H -2.102 -2.703 0.018", "H 0.043 -3.692 0.103", "H 0.056 -2.867 -1.315", "H 0.832 -2.648 2.086", "H 0.140 -1.409 2.934", "H 1.383 -2.864 -0.348", "H -2.487 -0.937 -1.338", "H -2.290 -0.735 -2.878", "H 0.984 2.302 1.608", "H 1.672 1.308 2.571", "H 3.276 -0.014 1.524", "H 2.049 -0.730 2.178", "H -1.668 1.535 0.100", "H -0.411 0.820 1.931"], "saddle 3": ["N 0.092 -2.100 -2.179", "Si 0.091 -1.710 -0.500", "N 0.929 -2.904 0.365", "N -1.650 -1.461 -0.150", "N 0.751 -0.192 -0.060", "Si 0.171 1.456 -0.170", "N 1.902 2.032 0.760", "N 0.668 2.441 -1.519", "N -1.462 1.001 -0.930", "O 1.136 0.319 -3.508", "O -0.536 2.094 1.238", "O -0.131 0.479 3.450", "O -2.017 -1.420 2.762", "H 0.812 -2.729 -2.532", "H -0.792 -2.292 -2.649", "H 1.201 -2.774 1.337", "H 0.852 -3.889 0.122", "H -1.761 -0.301 -0.504", "H -1.859 -1.494 0.865", "H 1.723 -0.289 0.231", "H 2.749 1.827 0.220", "H 1.904 3.040 0.939", "H 1.471 3.064 -1.467", "H -0.058 2.864 -2.093", "H -1.425 0.930 -1.950", "H -2.226 1.648 -0.726", "H 0.768 -0.478 -3.064", "H 1.047 1.039 -2.840", "H 2.016 1.579 1.671", "H -2.308 -2.073 -0.640", "H -1.503 2.137 1.247", "H 0.761 0.108 3.364", "H -0.221 1.093 2.683", "H -1.319 -0.783 3.051", "H -1.775 -2.261 3.177"], "intermediate 3": ["N -0.559 -1.429 -1.961", "Si -0.601 -1.660 -0.246", "N 0.631 -2.842 0.084", "N -2.245 -1.972 0.175", "N -0.116 -0.292 0.683", "Si -0.685 1.318 0.994", "N 1.029 1.761 1.839", "N -0.432 2.609 -0.151", "N -2.421 0.957 0.113", "O 2.888 1.016 -0.370", "O -1.414 1.613 2.471", "O 3.219 -1.741 -0.142", "O 0.792 1.136 -2.294", "H 0.045 -2.038 -2.511", "H -1.441 -1.295 -2.455", "H 0.723 -3.125 1.061", "H 0.596 -3.690 -0.485", "H -2.740 -0.017 0.259", "H -2.466 -2.138 1.157", "H 0.869 -0.399 0.922", "H 1.811 1.618 1.172", "H 1.071 2.730 2.169", "H 0.265 3.326 0.042", "H -1.235 3.046 -0.601", "H -2.365 1.070 -0.905", "H -3.166 1.588 0.424", "H 3.043 0.049 -0.257", "H 2.219 1.058 -1.089", "H 1.218 1.171 2.655", "H -2.786 -2.609 -0.409", "H -2.366 1.466 2.561", "H 3.634 -2.086 -0.946", "H 2.311 -2.152 -0.124", "H 0.345 0.257 -2.218", "H 0.327 1.694 -1.621"], "saddle 4": ["N 2.871 -0.943 1.052", "Si 2.193 0.440 0.346", "N 2.119 0.448 -1.368", "N 2.951 1.812 0.995", "N 0.418 0.428 0.801", "Si -0.626 -1.062 0.509", "N 0.154 -2.536 0.155", "N -0.495 -1.496 2.432", "N -0.685 -0.630 -1.373", "O -2.175 1.793 -1.941", "O -2.227 -0.795 0.768", "O -3.963 0.059 -1.101", "O -0.473 2.593 -0.418", "H 3.869 -0.984 1.243", "H 2.471 -1.864 0.889", "H 0.277 -0.481 -1.722", "H 1.795 1.292 -1.841", "H 3.036 1.954 2.000", "H 2.939 2.698 0.495", "H -1.368 2.244 -1.216", "H 0.318 -2.874 -0.789", "H 0.375 -3.246 0.847", "H -0.898 -0.766 3.029", "H -1.022 -2.350 2.645", "H -1.102 -1.386 -1.923", "H -1.219 0.232 -1.613", "H 0.371 0.699 1.791", "H 0.464 -1.654 2.763", "H -3.369 0.749 -1.521", "H -2.842 -0.522 0.036", "H -0.007 1.314 0.295", "H 2.918 0.063 -1.871", "H -4.136 -0.592 -1.797", "H -2.060 2.170 -2.824", "H -0.870 3.196 0.227"], "intermediate 4": ["N 2.779 1.595 1.385", "Si 2.207 0.328 0.404", "N 3.014 -1.089 0.839", "N 2.160 0.411 -1.306", "N 0.412 0.351 0.817", "Si -0.645 -1.101 0.341", "N 0.097 -2.504 -0.274", "N -0.376 -1.813 2.167", "N -0.809 -0.392 -1.437", "O -2.268 1.963 -1.680", "O -2.220 -0.881 0.745", "O -4.018 0.304 -0.829", "O -0.304 2.795 -0.282", "H 3.779 1.781 1.435", "H 2.247 2.458 1.486", "H 0.132 -0.249 -1.832", "H 2.912 -1.955 0.317", "H 1.839 1.274 -1.745", "H 2.958 0.042 -1.822", "H -1.116 2.547 -0.864", "H 0.257 -2.671 -1.263", "H 0.450 -3.267 0.295", "H -0.740 -1.188 2.894", "H -0.885 -2.696 2.280", "H -1.292 -1.055 -2.051", "H -1.332 0.523 -1.537", "H 0.332 0.528 1.825", "H 0.603 -2.009 2.405", "H -3.389 1.003 -1.246", "H -2.878 -0.476 0.112", "H 0.040 1.250 0.394", "H 3.330 -1.248 1.792", "H -4.314 -0.253 -1.564", "H -2.325 2.288 -2.589", "H -0.637 3.409 0.389"], "saddle 5": ["N 2.484 -0.290 -1.023", "Si 2.180 0.484 0.460", "N 2.625 2.118 0.535", "N 2.725 -0.374 1.827", "N 0.344 0.539 0.572", "Si -0.609 -1.064 0.394", "N 0.305 -2.484 0.120", "N -0.225 -1.320 2.344", "N -0.880 -0.734 -1.414", "O -2.299 1.225 -2.112", "O -2.194 -0.941 0.847", "O -4.187 -0.128 -0.844", "O -0.297 2.707 -1.213", "H 2.307 -1.285 -1.146", "H 3.270 0.022 -1.590", "H 0.013 -0.629 -1.907", "H 2.220 2.814 -0.089", "H 2.879 0.090 2.720", "H 3.329 -1.186 1.719", "H -1.111 2.273 -1.603", "H 0.409 -2.890 -0.805", "H 0.677 -3.093 0.842", "H -0.675 -0.617 2.938", "H -0.567 -2.228 2.673", "H -1.339 -1.536 -1.857", "H -1.602 0.280 -1.783", "H 0.108 0.982 1.468", "H 0.787 -1.278 2.533", "H -4.790 0.454 -0.359", "H -2.890 -0.687 0.192", "H 0.035 1.250 -0.130", "H 3.560 2.384 0.836", "H -3.595 0.480 -1.376", "H -2.371 1.205 -3.078", "H -0.627 3.453 -0.691"], "intermediate 5": ["N -0.850 1.277 -2.730", "Si -0.696 -0.351 -2.185", "N -0.038 -1.632 -3.096", "N -2.263 -0.812 -1.742", "N 0.548 -0.181 -0.865", "Si 0.284 -1.076 0.904", "N 0.063 -2.584 0.123", "N 0.014 -1.942 2.659", "N 1.850 -0.486 1.436", "O 1.624 2.026 2.634", "O -0.992 -0.089 1.300", "O -1.594 2.205 -0.087", "O 0.454 3.764 0.893", "H -1.558 1.468 -3.440", "H -0.003 1.800 -2.952", "H 1.667 1.114 2.222", "H 0.952 -1.664 -3.331", "H -2.459 -1.758 -1.426", "H -2.912 -0.143 -1.337", "H 1.123 3.988 0.227", "H 0.128 -2.719 -0.883", "H -0.088 -3.460 0.614", "H 0.103 -1.268 3.425", "H -0.929 -2.337 2.736", "H 2.318 -1.012 2.174", "H 2.546 -0.278 0.721", "H 1.449 -0.518 -1.225", "H 0.669 -2.705 2.856", "H -0.868 2.803 0.218", "H -1.206 0.711 0.761", "H 0.708 0.812 -0.663", "H -0.596 -2.071 -3.825", "H -1.409 2.050 -1.043", "H 1.052 1.925 3.410", "H 0.910 3.142 1.518"], "saddle 6": ["N -0.201 -1.798 3.980", "Si 0.387 -1.255 2.459", "N 0.491 -2.678 1.510", "N 1.964 -0.511 2.342", "N -0.660 0.014 1.897", "Si -1.171 -0.068 -0.988", "N -1.593 0.063 -2.794", "N -1.034 1.618 -0.639", "N -2.506 -0.948 -0.425", "O 2.537 0.135 -0.320", "O 1.501 2.476 -1.438", "O 0.653 1.433 -3.888", "O 0.238 -0.859 -1.079", "H -0.494 -1.117 4.678", "H 0.219 -2.609 4.431", "H -2.996 -1.585 -1.051", "H 0.680 -2.561 0.516", "H 2.082 0.359 2.865", "H 2.746 -1.123 2.578", "H 1.622 3.428 -1.299", "H -2.477 0.551 -2.985", "H -1.662 -0.857 -3.245", "H -1.667 2.216 -1.176", "H 0.588 2.261 -1.095", "H -1.615 0.009 2.255", "H -2.550 -1.276 0.536", "H -0.831 0.584 -3.293", "H -1.111 1.886 0.340", "H 2.361 1.077 -0.522", "H 0.470 2.131 -4.534", "H -0.284 0.956 2.016", "H -0.221 -3.393 1.644", "H 1.037 1.899 -3.108", "H 2.370 0.002 0.656", "H 1.124 -0.459 -0.824"], "the products' complex": ["N 1.747 1.006 -1.439", "Si 0.883 2.381 -0.806", "N 1.314 2.363 0.878", "N 1.212 3.745 -1.790", "N -0.823 2.160 -0.867", "Si -0.698 -1.895 -0.435", "N -1.148 -0.651 -1.869", "N -0.254 -3.171 0.991", "N -1.890 -1.159 0.592", "O 0.880 -1.635 3.223", "O -1.073 -3.124 -1.508", "O -0.395 0.596 2.325", "O 0.870 -1.382 -0.365", "H 2.725 0.935 -1.150", "H 1.723 0.908 -2.456", "H -0.920 0.083 1.663", "H 1.079 3.205 1.407", "H 0.705 4.618 -1.653", "H 2.162 3.928 -2.110", "H -0.988 -4.041 -1.212", "H -1.071 0.349 -1.585", "H -0.537 -0.779 -2.680", "H 0.494 -3.809 0.701", "H -1.038 -3.759 1.290", "H -2.283 -1.691 1.366", "H -2.621 -0.582 0.181", "H -2.104 -0.794 -2.209", "H 0.102 -2.680 1.834", "H 0.452 -0.775 2.971", "H -1.335 1.990 -0.003", "H -1.377 2.732 -1.502", "H 2.278 2.110 1.102", "H 0.222 1.167 1.796", "H 0.557 -1.825 4.116", "H 1.147 -0.523 -0.797"], "saddle 7": ["N 2.355 -0.547 0.967", "Si 1.625 0.853 0.305", "N 1.915 1.099 -1.363", "N 2.016 2.175 1.288", "N -0.176 0.537 0.353", "Si -0.937 -1.053 -0.218", "N 0.062 -2.425 -0.365", "N -1.331 -1.541 1.630", "N -0.478 -0.546 -2.060", "O -1.405 2.464 -1.019", "O -2.545 -0.902 -0.503", "O -3.227 1.141 -1.923", "O 1.037 -1.383 3.337", "H 3.350 -0.488 1.184", "H 2.147 -1.437 0.511", "H 0.494 -0.200 -2.143", "H 1.505 1.914 -1.821", "H 1.983 3.126 0.927", "H 1.898 2.153 2.299", "H 1.566 -1.020 2.582", "H 0.494 -2.723 -1.235", "H 0.154 -3.133 0.358", "H -2.016 -0.900 2.042", "H -1.764 -2.469 1.673", "H -0.593 -1.331 -2.708", "H -1.083 0.204 -2.411", "H -0.480 0.740 1.313", "H -0.512 -1.557 2.270", "H -2.316 1.856 -1.528", "H -2.857 -0.175 -1.147", "H -0.645 1.346 -0.222", "H 2.868 0.964 -1.700", "H -3.204 1.111 -2.890", "H -0.847 2.794 -1.739", "H 0.949 -0.645 3.959"], "intermediate 6": ["N 2.725 -0.532 1.357", "Si 2.159 0.793 0.470", "N 2.528 0.804 -1.203", "N 2.591 2.231 1.257", "N 0.328 0.618 0.466", "Si -0.502 -0.999 -0.022", "N 0.547 -2.346 -0.182", "N -0.621 -1.417 1.937", "N -0.104 -0.518 -1.895", "O -0.815 2.698 -1.139", "O -2.080 -0.871 -0.187", "O -3.083 1.216 -1.375", "O -3.905 -1.560 1.569", "H 3.628 -0.488 1.823", "H 2.473 -1.481 1.086", "H 0.888 -0.262 -2.030", "H 2.297 1.630 -1.758", "H 2.707 3.099 0.739", "H 2.372 2.404 2.236", "H -4.747 -1.533 1.092", "H 0.895 -2.672 -1.079", "H 0.640 -3.067 0.528", "H -1.220 -0.751 2.434", "H -1.056 -2.335 2.074", "H -0.326 -1.290 -2.530", "H -0.664 0.280 -2.208", "H 0.001 0.899 1.398", "H 0.277 -1.440 2.433", "H -1.672 2.230 -1.319", "H -2.718 0.373 -0.943", "H -0.050 1.377 -0.151", "H 3.443 0.452 -1.483", "H -3.333 0.960 -2.275", "H -0.393 2.796 -2.006", "H -3.211 -1.298 0.886"], "saddle 8": ["N 2.847 -0.953 1.105", "Si 2.205 0.434 0.381", "N 2.161 0.445 -1.331", "N 2.928 1.812 1.049", "N 0.408 0.421 0.807", "Si -0.643 -1.081 0.483", "N 0.172 -2.531 0.105", "N -0.484 -1.539 2.400", "N -0.674 -0.602 -1.391", "O -2.393 1.681 -1.940", "O -2.231 -0.823 0.735", "O -3.903 0.053 -0.975", "O -0.406 2.726 -0.572", "H 3.831 -0.988 1.361", "H 2.463 -1.875 0.912", "H 0.288 -0.439 -1.732", "H 1.881 1.297 -1.817", "H 2.972 1.969 2.054", "H 2.976 2.685 0.529", "H -1.190 2.420 -1.116", "H 0.334 -2.854 -0.845", "H 0.385 -3.257 0.783", "H -0.893 -0.821 3.007", "H -1.005 -2.399 2.600", "H -1.081 -1.351 -1.960", "H -1.223 0.253 -1.615", "H 0.337 0.692 1.796", "H 0.476 -1.695 2.729", "H -3.174 0.909 -1.530", "H -2.889 -0.501 0.005", "H 0.008 1.258 0.305", "H 2.941 0.010 -1.823", "H -4.107 -0.622 -1.639", "H -2.566 1.847 -2.877", "H -0.749 3.416 0.014"], "saddle 9": ["N 2.558 -0.482 0.571", "Si 1.782 0.881 -0.117", "N 1.749 0.935 -1.815", "N 2.415 2.262 0.632", "N -0.001 0.690 0.310", "Si -0.919 -0.944 0.065", "N 0.015 -2.362 -0.118", "N -0.826 -1.200 2.032", "N -0.995 -0.571 -1.755", "O -1.679 1.833 -1.772", "O -2.553 -0.782 0.301", "O -4.058 0.690 -1.504", "O 1.834 -0.836 3.281", "H 3.578 -0.462 0.587", "H 2.230 -1.397 0.258", "H -0.089 -0.656 -2.224", "H 1.126 1.578 -2.303", "H 2.522 2.333 1.643", "H 2.342 3.178 0.196", "H 2.183 -0.697 2.363", "H 0.262 -2.998 0.636", "H 0.204 -2.764 -1.031", "H -1.381 -0.492 2.522", "H -1.247 -2.099 2.285", "H -1.649 -1.178 -2.254", "H -1.348 0.649 -1.887", "H -0.120 1.041 1.267", "H 0.117 -1.182 2.460", "H -4.682 1.230 -0.996", "H -3.110 -0.358 -0.395", "H -0.518 1.377 -0.284", "H 2.625 0.832 -2.325", "H -3.266 1.279 -1.670", "H -1.381 2.310 -2.559", "H 2.277 -1.637 3.600"]}, "notes_on_the_results": {"doubts": ["Another path's highest level is nearly as low, and its barrier differs by over 10 kJ/mol. Which of the two is taken is uncertain."]}, "run_times": ["search by a learned potential (OrbMol-v2) plus a model of solvation (35 atoms): 1,287 s on 32 vCPUs (AMD EPYC).", "convergence of saddles, with the descents to their ends, by B3LYP-D4 in C-PCM water, in PySCF, 13 runs (35 atoms): 360 to 1,167 s each on 16 vCPUs (AMD EPYC, Intel Xeon).", "relaxation of the lowest candidates by B3LYP-D4 in C-PCM water, in PySCF, 9 runs (35 atoms): 89 to 721 s each on 16 vCPUs (AMD EPYC, Intel Xeon).", "vibrations by B3LYP-D4 in C-PCM water, in PySCF, 17 runs (35 atoms): 837 to 1,397 s each on 32 vCPUs (AMD EPYC, Intel Xeon).", "def2-TZVPD single points in PySCF, in four functionals in SMD water, and in ωB97M-V also in C-PCM and a vacuum, 21 runs (35 atoms): 729 to 1,012 s each on 8 vCPUs (AMD EPYC, Intel Xeon).", "search by a learned potential (OrbMol-v2) plus a model of solvation, 4 runs (12 to 22 atoms): 99 to 310 s each on 16 vCPUs (AMD EPYC).", "relaxation of the lowest candidates by B3LYP-D4 in C-PCM water, in PySCF (22 atoms): 317 s on 8 vCPUs (AMD EPYC).", "vibrations by B3LYP-D4 in C-PCM water, in PySCF (22 atoms): 383 s on 16 vCPUs (AMD EPYC).", "relaxation of the lowest candidates by B3LYP-D4 in C-PCM water, in PySCF, 4 runs (3 to 13 atoms): 17 to 146 s each on 4 vCPUs (AMD EPYC).", "vibrations by B3LYP-D4 in C-PCM water, in PySCF, 4 runs (3 to 13 atoms): 7 to 191 s each on 4 vCPUs (AMD EPYC, Intel Xeon).", "search by a learned potential (OrbMol-v2) plus a model of solvation (3 atoms): 10 s on 4 vCPUs (AMD EPYC).", "def2-TZVPD single points in PySCF, in four functionals in SMD water, and in ωB97M-V also in C-PCM and a vacuum, 5 runs (3 to 22 atoms): 18 to 472 s each on 4 vCPUs (AMD EPYC)."]}